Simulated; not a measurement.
{"step": "H2* + F* → HF* + H*", "covered_by": "F*, 12 in the cell, or 11.8 a nm²", "face": "Ru(0001)", "about": "Part of a network of reactions for the thermal atomic layer deposition of Ru on itself. The slab was cut from the crystal at rev-vdW-DF2's lattice (a = 2.711, c = 4.276 Å), and is 6.4 Å thick, with its lowest 50% of atoms held. In rev-vdW-DF2's tests of this slab with Cl, CO and an adatom, a finer k-mesh than the energies' moved an energy of adsorption by up to 0.01 eV (0.5%), a wider cell (where the site was the same) by 0.01 eV (0.6%), and more held layers by 0.07 eV (3.3%), where the percentages are of those energies' mean size.", "method": "Plane-wave PAW DFT in our DFT code. rev-vdW-DF2 made the structures and vibrations, from starts that learned potentials proposed, and r²SCAN+rVV10, optB88-vdW and RPBE are single points on those structures. optB88-vdW is close kin to rev-vdW-DF2, so their agreement shows little. RPBE has no dispersion, so it binds large fragments too weakly, to the slab and to each other. A star marks what is adsorbed. Energies are electronic, with no zero-point energy unless they say so. PET-MAD ran with D3 dispersion. The slab is Ru64, with its lowest 32 atoms held, in a cell of 1.02 nm² by 22.5 Å, with a dipole correction. Its k-mesh is 2×2 shifted for structures and 3×3 shifted for energies, which are extrapolated from a Gaussian smearing of 0.2 eV. Each energy had a search for lower electronic states. rev-vdW-DF2's also tested for a magnet, and the other methods have spin only where it found one. In a bond or a structure the slab's atoms are marked (s) and the layer's (l), and z is from the slab's highest atom under the layer alone. Atoms count as bonded within 1.22 times the sum of their covalent radii plus 0.1 Å, and hollows of different stacking aren't told apart. Wavenumbers are with the slab held still, so by the reduced mass the stretch of a bond to one of its atoms is too low, by up to about half where that atom is much the lighter. The layer is held still too, so the stretch of a heavy atom's bond to one of its light atoms can be several times too low. The layer's copies are spectators, and whatever the equation names is added to them. Every structure has that same count, which stay whole on the slab but are arranged anew, and its energy is taken against the layer alone, as its own search arranged it, which needn't be the lowest way. What is added can squeeze the spectators into the rest of a small cell, which can cost more than on a wide face at this coverage. Only a metal atom that is added, bare or in a complex, may bond to spectators, and not if one of its ligands is their like. Any other bond to one counts as another species, and so as another step. Whether such a layer would form, or last at a process's temperature, isn't tested here. Each reactant and product is at its lowest found, in a cell of its own with the whole layer. But H2* was sought by landing the free molecule, so a lower form may lie behind a barrier. A path may pass through such a form, and the values still count from the given one.", "the_layer_alone_in_rev-vdW-DF2": {"copies_by_their_bonds": {"F to 3 Ru": 8, "F to 1 Ru": 4}}, "search": "The learned potential PET-MAD began 18 scans and 40 guesses with the bonds half made, tried tops in 64 further arrangements of the spectators, and refined the lowest. DFT tried 3 of its lowest paths, and a lower one may exist. Moves between sites, of the spectators too, are taken to be faster than the step.", "known_errors": ["Against 15 barriers of small molecules on Ru, Rh, Ir and NiAl, derived from measurements (three are those of functionals that match molecular beams, one of them RPBE), the mean absolute error was 0.41 eV (46% of the mean size) in rev-vdW-DF2, 0.50 (55%) in r²SCAN+rVV10, 0.35 (39%) in optB88-vdW and 0.16 (18%) in RPBE. On average rev-vdW-DF2 put the 7 from the gas 0.56 eV (77%) too low, the 5 splittings on the surface 0.29 eV (31%) too low and the 3 recombinations 0.28 eV (22%) too high. In rev-vdW-DF2, 29 differences between them of over 0.2 eV (0.87 on average) were 58% off, and 86% had the right sign. So rev-vdW-DF2 missed our pass mark (0.2 eV and 25%, with differences under 50% off and 85% right in sign). RPBE met it. Trends between faces are barely tested. No measured case had a halogen, a precursor or a large ligand, or was on Mo or a silicide.", "That check is of clean faces. Among spectators only two values were checked, water's binding among O on Ru and CO's barrier to burning among O on Rh (with 0.44 of a layer, against the measured 0.5), and the mean absolute error was 0.18 eV (20% of the mean size) in rev-vdW-DF2, 0.33 (37%) in r²SCAN+rVV10, 0.18 (21%) in optB88-vdW and 0.27 (30%) in RPBE. These are too few for a pass.", "A lower arrangement may exist. A fragment that is no step's reactant has seldom had such a start.", "Of 161 random states and tops on covered faces, a search twice as long from another seed found one lower by over 0.1 eV for 29 (18%), by 1.12 eV at most, and only a higher one for 25. It found one for 1 of the 2 that had none.", "In 14 random cases with no spin in the narrower cells, VASP's r²SCAN+rVV10 gave the saddles' heights over their two ends within 0.008 eV of this program's on average (1.0% of their mean size), and 0.04 eV at worst."], "outcome": "The top is a saddle that was converged on DFT's forces, with a negative curvature along its mode. DFT relaxations from its two sides gave the structures before and after it. Those could stop at 0.05 eV/Å, so either may be a shelf and no true minimum.", "top_above_the_reactants_eV": {"covered": {"rev-vdW-DF2": 0.63, "r²SCAN+rVV10": 0.33, "optB88-vdW": 0.73, "RPBE": 1.07, "range": "0.74 eV, 107% of their mean size (0.40 eV without RPBE)"}, "clean": {"rev-vdW-DF2": 0.42, "r²SCAN+rVV10": 0.52, "optB88-vdW": 0.42, "RPBE": 0.35}}, "top_above_the_products_eV": {"covered": {"rev-vdW-DF2": 1.84, "r²SCAN+rVV10": 1.58, "optB88-vdW": 1.79, "RPBE": 2.13, "range": "0.55 eV, 30% of their mean size (0.26 eV without RPBE)"}, "clean": {"rev-vdW-DF2": 0.34, "r²SCAN+rVV10": 0.34, "optB88-vdW": 0.31, "RPBE": 0.44}}, "reaction_energy_eV": {"covered": {"rev-vdW-DF2": -1.21, "r²SCAN+rVV10": -1.25, "optB88-vdW": -1.06, "RPBE": -1.06, "range": "0.19 eV, 17% of their mean size (0.19 eV without RPBE)", "signs": "agree"}, "clean": {"rev-vdW-DF2": 0.08, "r²SCAN+rVV10": 0.18, "optB88-vdW": 0.11, "RPBE": -0.09}}, "rise_of_the_top_from_the_clean_face_eV": {"rev-vdW-DF2": 1.6, "r²SCAN+rVV10": 1.61, "optB88-vdW": 1.63, "RPBE": 1.96, "range": "0.36 eV, 21% of their mean size (0.03 eV without RPBE)", "signs": "agree"}, "rates": {"about": "By transition-state theory, at kT/h over the highest in free energy of the top and the two sides, with no tunnelling, diffusion or count of equivalent paths. Where two fragments meet, a constant is per site, and is to be multiplied by both coverages. The adsorbate's atoms vibrate harmonically on a rigid slab, with imaginary modes and those under 50 cm⁻¹ raised to that, which understates the entropy of what is loosely bound. They leave out the layer's own vibrations and the entropy of its arrangements.", "°C": [200, 300, 400], "forward": {"rev-vdW-DF2_zero_point_change_to_the_top_eV": 0.05, "rev-vdW-DF2_prefactor_over_the_top_at_300_°C_per_s": "1.8e+10", "log10_rate_constant_per_s": {"rev-vdW-DF2": [3.2, 4.3, 5.0], "r²SCAN+rVV10": [6.4, 6.9, 7.3], "optB88-vdW": [2.1, 3.4, 4.3], "RPBE": [-1.5, 0.4, 1.7], "range": [7.9, 6.5, 5.6], "range_without_RPBE": [4.3, 3.5, 3.0]}}, "backward": {"rev-vdW-DF2_zero_point_change_to_the_top_eV": -0.07, "rev-vdW-DF2_prefactor_over_the_top_at_300_°C_per_s": "1.3e+13", "log10_rate_constant_per_s": {"rev-vdW-DF2": [-5.9, -2.5, -0.1], "r²SCAN+rVV10": [-3.1, -0.2, 1.8], "optB88-vdW": [-5.4, -2.1, 0.2], "RPBE": [-8.9, -5.0, -2.3], "range": [5.8, 4.8, 4.1], "range_without_RPBE": [2.8, 2.3, 1.9]}}}, "in_rev-vdW-DF2": {"apart": {"H2*": "it lies clear of the slab", "F*": "F to 3 Ru", "HF*": "F to 1 Ru", "H*": "H to 3 Ru"}, "along_the_path": {"before": {"eV_against_the_top_on_the_structures_mesh": -0.35, "parting_H1–H2_Å": 0.81, "forming_H1–F3_Å": 2.3, "bonded": "H to 1 Ru (×2); F to 1 Ru"}, "top": {"eV_against_the_top_on_the_structures_mesh": 0.0, "parting_H1–H2_Å": 0.99, "forming_H1–F3_Å": 1.26, "bonded": "H to 1 Ru; F to 1 Ru"}, "after": {"eV_against_the_top_on_the_structures_mesh": -0.25, "parting_H1–H2_Å": 2.01, "forming_H1–F3_Å": 0.95, "bonded": "H to 1 Ru; F to 1 Ru"}}, "at_the_top": {"bonds_to_the_slab_Å": {"H2–Ru(s)": [1.75], "F3–Ru(s)": [2.08]}, "own_bonds_Å": {"H1–H2": 0.99, "H1–F3": 1.26}, "bader_charge_e": -0.36, "bader_charges_e": {"H1": 0.43, "H2": -0.19, "F3": -0.59}, "work_function_eV": {"the_layer_alone": 7.5, "with_it": 7.65}, "wavenumbers_cm-1": "891i 168 186 459 604 934 985 1512 1670", "to_the_nearest_spectators_Å": ["H2–F(l) 2.36", "H2–F(l) 2.43", "F3–F(l) 2.63"], "structure_Å": "H1 0.00 0.00 1.78; H2 0.31 0.93 1.65; F3 -0.42 -1.18 1.96; Ru(s) 0.45 0.94 -0.09; Ru(s) -0.85 -1.36 -0.07; F(l) -1.64 2.24 1.64; F(l) 2.46 -0.21 1.69; F(l) -2.87 -0.28 1.66"}}, "notes": ["H2* is bound differently on the clean face (H to 1 Ru (×2)), so the two faces' values are of unlike states.", "HF* is bound differently on the clean face (no bond to the slab), so the two faces' values are of unlike states."], "doubts": ["Some of these results are doubtful; see the notes after them."], "notes_on_the_results": {"doubts": ["On PET-MAD 9 of 40 starts of H2* on the clean face broke up, so it may split as it lands. Its state is only the lowest that stayed whole.", "In rev-vdW-DF2 1 of 6 starts of HF* didn't stay as they were. The lowest of those bonded to a spectator, or changed or pushed off one, 0.31 eV above the given state."]}, "run_times": ["a search for a fragment's layers with the learned potential PET-MAD (88 atoms): 1,569 s on 16 vCPUs (AMD EPYC).", "anneals by molecular dynamics, and relaxations with a learned potential, and not DFT (76 atoms): 120 s on one shared H100.", "relaxations with a learned potential, and not DFT (76 atoms): 2 s on one shared H100.", "rev-vdW-DF2 relaxation of a slab in our DFT code, 4 runs (76 atoms): 44 to 110 s each on 16 vCPUs (AMD EPYC).", "rev-vdW-DF2 single point on a slab in our DFT code, with a search for lower electronic states, 3 runs (76 to 79 atoms): 32 to 352 s each on 16 vCPUs (AMD EPYC, Intel Xeon).", "a search for a fragment's poses with the learned potential PET-MAD (66 atoms): 158 s on 16 vCPUs (AMD EPYC).", "a search for a step's saddles with the learned potential PET-MAD, 2 runs (67 to 79 atoms): 1,416 to 1,538 s each on 16 vCPUs (AMD EPYC).", "a search for a fragment's poses among spectators with the learned potential PET-MAD (78 atoms): 388 s on 16 vCPUs (Intel Xeon).", "rev-vdW-DF2 search for a saddle and its ends in our DFT code, with the learned potential PET-MAD choosing the steps (79 atoms): 1,213 s on 16 vCPUs (Intel Xeon).", "r²SCAN+rVV10 single point on a slab in our DFT code, with a search for lower electronic states, 2 runs (76 to 79 atoms): 122 to 173 s each on 16 vCPUs (AMD EPYC, Intel Xeon).", "optB88-vdW single point on a slab in our DFT code, with a search for lower electronic states, 2 runs (76 to 79 atoms): 39 to 56 s each on 16 vCPUs (AMD EPYC, Intel Xeon).", "RPBE single point on a slab in our DFT code, with a search for lower electronic states, 2 runs (76 to 79 atoms): 35 to 36 s each on 16 vCPUs (AMD EPYC).", "rev-vdW-DF2 force constants of an adsorbate by finite differences in our DFT code (79 atoms): 329 s on 16 vCPUs (Intel Xeon)."]}